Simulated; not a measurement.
{"formula": "SrGe7P12", "space_group": "R-3", "property": "lattice thermal conductivity", "of": {"temperature_K": 300}, "method": {"name": "the phonons' Boltzmann equation with three-phonon, four-phonon and isotope scattering, and wave-like tunnelling between branches, on forces from r²SCAN", "program": "The DFT code, phono3py 4.13 and FourPhonon 1.3, with our own scripts for the force constants", "known_error": "In our test of r²SCAN near 300 K on 7 crystals with such strongly damped phonons, it was typically a factor of 1.4 from the measured value, and mostly too low."}, "notes": ["The crystal is taken as perfectly ordered, and any mixing of its elements on one kind of site, as in a solid solution, would usually lower the conductivity, and greatly if their masses differ widely.", "The conductivity is a mean over directions, for the perfect lattice as it is at 0 K, whether or not that survives to this temperature.", "The force constants were fitted to the forces in 70 randomly displaced supercells, with Born charges found by perturbation theory with r²SCAN.", "The strongest bonds set the cubic forces' share, which says little of a loosely held atom.", "The carriers' medians are weighted by the heat that each mode carries, and that of the free path needn't be the product of the other two. These medians follow whichever modes still carry the heat, so more scattering can raise them.", "Branches are counted from the lowest at each wavevector.", "The phonons' mesh has 375 wavevectors, and a listed mode's share of the heat is that of all its equivalent wavevectors together. The modes nearest Γ also stand for the longer waves that the mesh misses, so their shares, and those of the lowest frequencies, depend on the mesh. The four-phonon rates are sampled at random, so the lifetime and share of a mode that is scattered mostly that way can be far off.", "Tunnelling between branches is in the conductivity, and is left out of the shares of the heat and of the medians.", "Wavevectors q are in the reciprocal axes of the conventional cell. After ≡ comes the shortest equivalent one.", "The remaining notes are on the crystal's structure and ground state.", "The gap in r²SCAN is typically 20 to 30% too narrow, by our tests."], "caution": "Some of these results are doubtful; see the notes after them.", "values": {"conductivity_W_per_m_K": 0.93, "conductivity_by_axis_W_per_m_K": {"a": 1.0, "b": 1.0, "c": 0.71}, "isotopically_pure_conductivity_W_per_m_K": 0.95, "conductivity_in_100_nm_grains_W_per_m_K": 0.88, "conductivity_by_axis_within_one_100_nm_grain_W_per_m_K": {"a": 0.99, "b": 0.99, "c": 0.68}, "frequency_below_which_heat_is_carried_in_100_nm_grains_cm-1": {"50%": 103, "90%": 174}, "percent_of_heat_by_the_lowest_three_branches_in_100_nm_grains": 13, "lattice_thermal_diffusivity_mm2_per_s": 0.55, "isochoric_heat_capacity_MJ_per_m3_K": 1.69, "heat_carriers": {"median_free_path_nm": 4.3, "median_speed_km_per_s": 1.3, "median_lifetime_ps": 3.5, "percent_of_heat_capacity_that_carries_half_the_heat": 5.5}, "frequency_below_which_heat_is_carried_cm-1": {"50%": 101, "90%": 172}, "percent_of_heat_by_frequency_cm-1": {"0 to 25": 5, "25 to 50": 11, "50 to 75": 18, "75 to 100": 16, "100 to 125": 19, "125 to 150": 12, "150 to 175": 10, "175 to 200": 4, "200 to 225": 0, "over 225": 5}, "percent_of_heat_by_branch": {"1": 2, "2": 2, "3": 10, "4": 12, "5": 6, "6": 6, "7 to 60": 62}, "modes_that_carry_the_most_heat": [{"branch": 3, "at": "q = (1/5, 0, 1/5)", "equivalent_wavevectors": 6, "frequency_cm-1": 29, "speed_km_per_s": 3.0, "lifetime_ps": 6.9, "percent_of_heat": 2.2}, {"branch": 1, "at": "q = (1/5, 0, 0)", "equivalent_wavevectors": 6, "frequency_cm-1": 15, "speed_km_per_s": 1.9, "lifetime_ps": 19, "percent_of_heat": 2.2}, {"branch": 3, "at": "q = (0, 1/5, 1/5)", "equivalent_wavevectors": 6, "frequency_cm-1": 29, "speed_km_per_s": 2.9, "lifetime_ps": 7.0, "percent_of_heat": 2.1}, {"branch": 5, "at": "q = (1/5, 1/5, 0)", "equivalent_wavevectors": 6, "frequency_cm-1": 57, "speed_km_per_s": 4.5, "lifetime_ps": 1.8, "percent_of_heat": 1.0}, {"branch": 4, "at": "q = (1/5, 0, 1/5)", "equivalent_wavevectors": 6, "frequency_cm-1": 32, "speed_km_per_s": 2.6, "lifetime_ps": 4.1, "percent_of_heat": 0.9}, {"branch": 5, "at": "q = (2/5, −1/5, 1/5)", "equivalent_wavevectors": 6, "frequency_cm-1": 59, "speed_km_per_s": 3.5, "lifetime_ps": 2.9, "percent_of_heat": 0.9}, {"branch": 4, "at": "q = (0, 1/5, 1/5)", "equivalent_wavevectors": 6, "frequency_cm-1": 33, "speed_km_per_s": 2.7, "lifetime_ps": 3.5, "percent_of_heat": 0.9}, {"branch": 3, "at": "q = (1/5, 0, 0)", "equivalent_wavevectors": 6, "frequency_cm-1": 24, "speed_km_per_s": 2.5, "lifetime_ps": 5.8, "percent_of_heat": 0.9}], "heat_capacity_weighted_anharmonic_linewidth_percent_of_frequency": 4.6, "that_linewidth_without_four_phonon_scattering_percent": 1.7, "cubic_forces_at_classical_thermal_displacements_percent_of_harmonic": 16, "four_phonon_percent_of_heat_carrying_phonons_scattering": 18, "tunnelling_percent_of_conductivity": 21}, "structure": {"cell": {"a": 12.709, "c": 9.214}, "sites": [["Sr", "3a", 0, 0, 0], ["Ge", "3b", 0, 0, 0.5], ["Ge", "18f", 0.0302, 0.429, 0.0465], ["P", "18f", 0.0046, 0.5696, 0.7033], ["P", "18f", 0.0664, 0.8949, 0.6853]], "relaxed_in": "r²SCAN", "starting_structure": "a guess, made by putting other elements into another crystal's structure, and relaxing or resizing it with learned potentials"}, "ground_state": {"method": "r²SCAN", "program": "dft", "energy_above_hull_meV_per_atom": 0, "magnetic_order": "none"}, "notes_on_the_results": {"notes": ["The conductivity would be 27% higher without four-phonon scattering, and unchanged in the relaxation-time approximation.", "Our own correction for the longest sound waves, which phono3py's mesh samples poorly, gives 4% of the conductivity.", "The grains' walls are taken to scatter every phonon. The conductivity in grains includes 0.19 W/(m K) of tunnelling, which was calculated again with the walls' scattering added to the modes' widths. The values by axis within one grain include tunnelling.", "Tunnelling isn't calculated again for the mean values without four-phonon scattering and with one isotope of each element, but is held at 0.19 W/(m K).", "By the fitted force constants, the lowest optical mode at Γ is 19 cm⁻¹, moving the atoms mostly perpendicular to c, with 90% of its kinetic energy on Sr; and the lowest mode of the waves that double the cell, at q = (0, 0, 3/2) ≡ (0, 1, 1/2), is 15 cm⁻¹, moving the atoms mostly perpendicular to c, with 92% of its kinetic energy on Sr. Under 40 cm⁻¹ the fit can be off by tens of cm⁻¹, and can hide a weak instability. A mode can be low because its atoms are heavy, so these shares needn't show which atom is held most loosely.", "At 300 K its phonons are strongly damped. Heat then also shifts their frequencies, which is left out, and can change the value by a third or more.", "A separate calculation of its harmonic spectrum, by frozen waves, found no imaginary mode at its own wavevectors."]}, "run_times": {"this_property": ["Drawing of randomly displaced supercells: 2 s on 4 vCPUs (AMD EPYC).", "r²SCAN single point, 74 runs: from 7 s (60 atoms, 4 k-points) to 54 s (100 atoms, 12 k-points) on 16 vCPUs (AMD EPYC), summing to 24 min.", "r²SCAN DFPT permittivity and Born charges with their ground state (20 atoms, 4×4×4 k-mesh, further k-points of its own for the field's response): 44 s on 16 vCPUs (AMD EPYC).", "phono3py and FourPhonon, phonon Boltzmann transport with three-phonon scattering and randomly sampled four-phonon processes, after a fit of force constants to given forces (20 atoms, 375 three-phonon q-points): 4.0 min on 16 vCPUs (AMD EPYC).", "Together these used 7.6 vCPU-hours."]}}